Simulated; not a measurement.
{"formula": "Cu2CdSiSe2S2", "space_group": "Fmm2", "property": "dielectric response", "method": {"name": "r²SCAN perturbation theory, at 0 K", "program": "dft"}, "notes": ["In our tests on crystals that have gaps under 1.5 eV and no Pb or Bi, the electronic permittivity was up to 40% off.", "Our six compounds of Cu had electronic permittivities 15 to 38% too high.", "The indices and the reflectance, at normal incidence, hold well below the gap and above the vibrations, and the polarisability is by Clausius and Mossotti's relation. A single permittivity is a mean over directions, and the single index and the reflectance follow from the mean electronic permittivity. The principal indices are listed lowest first, and the birefringence is their spread.", "Tensors have x along a and y in the plane of a and b, and a Born tensor is that of the atom at its site's listed position, with a row for each direction of the field.", "The listed frequencies are harmonic, at Γ and transverse, with each degenerate set given once. Stability away from Γ wasn't calculated.", "The static permittivity is for a cell that keeps its shape, so it leaves out any part from a piezoelectric strain.", "The remaining notes are on the crystal's structure and ground state.", "r²SCAN puts Cu's and Ag's filled d levels too high, so such a compound's gap is typically 0.6 to 1.1 eV too narrow, and can close."], "caution": "Some of these results are doubtful; see the notes after them.", "values": {"static_permittivity": 10.3, "electronic_permittivity": 7.54, "ionic_permittivity": 2.81, "refractive_index": 2.75, "principal_refractive_indices": [2.695, 2.755, 2.787], "birefringence": 0.092, "reflectance_below_the_gap": 0.217, "electronic_polarisability_Å3_per_formula_unit": 27.1, "static_permittivity_tensor": [[10.6, 0, 0], [0, 10.8, 0], [0, 0, 9.65]], "electronic_permittivity_tensor": [[7.26, 0, 0], [0, 7.77, 0], [0, 0, 7.59]], "born_charges_e": [{"site": "Cu", "mean": 0.81, "tensor": [[0.89, 0.2, 0], [-0.09, 0.72, 0], [0, 0, 0.82]]}, {"site": "Cd", "mean": 2.37, "tensor": [[2.62, 0, 0], [0, 2.64, 0], [0, 0, 1.87]]}, {"site": "Si", "mean": 2.85, "tensor": [[2.8, 0, 0], [0, 2.71, 0], [0, 0, 3.03]]}, {"site": "Se", "mean": -1.58, "tensor": [[-0.95, 0, 0], [0, -2.26, -0.27], [0, -0.29, -1.52]]}, {"site": "S", "mean": -1.84, "tensor": [[-2.65, 0, 0.38], [0, -1.13, 0], [0.4, 0, -1.75]]}], "infrared_active_frequencies_cm-1": [51, 53, 79, 105, 111, 145, 153, 164, 190, 201, 209, 256, 266, 271, 312, 393, 462, 463], "permittivity_that_each_adds": [0.27, 0.17, 0.08, 0.0, 0.06, 0.27, 0.29, 0.4, 0.15, 0.03, 0.03, 0.16, 0.05, 0.07, 0.04, 0.24, 0.28, 0.23], "other_optical_frequencies_cm-1": [72, 182, 292], "highest_polar_longitudinal_frequency_cm-1": 489}, "structure": {"cell": {"a": 7.89, "b": 7.926, "c": 10.578}, "sites": [["Cu", "8b", 0.25, 0.25, 0], ["Cd", "4a", 0, 0, 0.2286], ["Si", "4a", 0, 0, 0.7305], ["Se", "8c", 0, 0.2241, 0.8669], ["S", "8d", 0.2169, 0, 0.6061]], "relaxed_in": "r²SCAN", "starting_structure": "a calculated one from the Open Quantum Materials Database"}, "ground_state": {"method": "r²SCAN", "program": "dft", "energy_above_hull_meV_per_atom": 15, "magnetic_order": "none"}, "notes_on_the_results": {"notes": ["The k-mesh may be coarse for the vibrations. It wasn't refined further, since a small error in their forces would change the static permittivity by under 4%.", "The least direct gap is only 1.10 eV in r²SCAN, whose gaps are usually too narrow, so the electronic permittivity and the figures that follow from it may be too large. In our tests r²SCAN's ε∞ was 7% above measurement in GaAs, but 29% in Cu₂O, whose band edge has d states.", "Of the 2.81 that the ions add to the mean permittivity, 0.40 comes from the vibration at 164 cm⁻¹ (kinetic energy 49% Cu and 27% Se), 0.29 from that at 153 cm⁻¹ (36% Se, 33% Cu and 24% Cd) and 0.28 from that at 462 cm⁻¹ (59% Si and 41% S). The lowest vibration that adds 0.1 or more is at 51 cm⁻¹ (41% Cu, 32% Cd and 18% Se), and adds 0.27. The polar vibrations' mean frequency, weighted by what each adds and taken over inverse squares, is 109 cm⁻¹.", "The lowest optical vibration's kinetic energy is 41% Cu, 32% Cd and 18% Se, and the highest one's 65% Si and 31% S."], "on_the_method": {"known_error": "In our tests against measurements, in r²SCAN, electronic permittivities over 5, in transition metals' compounds, were typically 16% too high (12 crystals), and static ones under 20 in those compounds were 13% off (10, mostly measured at room temperature)."}}, "run_times": {"this_property": ["r²SCAN DFPT Γ-point phonons, permittivity and Born charges with their ground state (8 atoms, 128 k-points, further k-points of its own for the field's response): 75 s on 16 vCPUs (AMD EPYC)."]}}